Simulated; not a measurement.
{"formula": "FeAsO4", "space_group": "P6_422", "property": "Bader charges", "method": {"name": "r²SCAN+U (U = 2.5 eV on Fe), with Bader's analysis of the density", "program": "our DFT code", "known_error": "In our tests on over 100 crystals, our DFT code's and VASP's mean charges of an element differed by 0.01 e in the median, and by about 0.3 e at most, in perchlorates, where our DFT code's match a calculation with all the electrons."}, "notes": ["A Bader charge is not an oxidation state: in a salt it's usually smaller, and in an alloy it also counts how the atoms share the space.", "Our own script averages the atoms' charges, and gives any maximum of the density on a bond between two like atoms of a non-metal or metalloid to those atoms.", "The remaining notes are on the crystal's structure and ground state.", "A non-collinear magnetic order, of which none was calculated, may be lower.", "In our tests on oxides, the gap in r²SCAN with a U missed measured ones by 0.5 eV on average, and was about as often too wide as too narrow.", "r²SCAN+U can choose the wrong magnetic order, or give one to a crystal that really has none."], "caution": "The crystal's structure or ground state is in some doubt; see the notes after the results.", "structure": {"cell": {"a": 5.538, "c": 12.13}, "sites": [["Fe", "3c", 0.5, 0, 0], ["As", "3d", 0.5, 0, 0.5], ["O", "12k", 0.1925, 0.4131, 0.7543]], "relaxed_in": "r²SCAN+U (U = 2.5 eV on Fe)", "starting_structure": "a calculated one from the Open Quantum Materials Database"}, "values": {"mean_charges_e": {"Fe": 1.97, "As": 2.95, "O": -1.23}, "mean_basin_volumes_Å3": {"Fe": 10.0, "As": 7.9, "O": 20.1}}, "ground_state": {"method": "r²SCAN+U", "program": "our DFT code", "energy_above_hull_meV_per_atom": 71, "magnetic_order": "antiferromagnetic"}, "notes_on_the_results": {"notes": ["The basins leave out 9% of the cell, where the density is under 0.001 electrons per bohr³.", "The remaining notes are on the crystal's structure and ground state.", "The crystal lies 71 meV per atom above another structure of this formula, one from our own calculations in space group Pbcn.", "Another structure of this formula, a measured one (COD 1544550) in space group P2_1/c, lies 68 meV per atom below the crystal."]}, "run_times": {"this_property": ["Our DFT code, r²SCAN+U single point with Bader charges (36 atoms, 98 k-points, spin-polarised): 41 s on 16 vCPUs (AMD EPYC)."]}}